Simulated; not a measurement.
{"title": "Diffusion of Ag through RhAl, by Al vacancies", "series": ["Ag in intermetallic compounds, on a host atom's site", "Guests in RhAl, on the Al site"], "method": "Plane-wave PAW DFT in our DFT code, in a neutral periodic cell of the ideal crystal, of fixed size, at 0 K, with no zero-point energy or spin–orbit coupling. The learned potential PET-OMat-S 1.0 proposed starting structures, and gives none of the values. r²SCAN relaxed them with quicker settings: a 2×2×2 k-mesh, a smearing of 0.2 eV, coarser grids, larger cores for a host's late metals, and plane waves that fade out around 390 eV. r²SCAN's energies are single points at those structures, on a 8×8×8 mesh (interpolated from a coarser one) with that cutoff at 450 eV and a search for lower electronic and magnetic states, and are extrapolated from a smearing of 0.1 eV to none. PBEsol, RPBE and optB86b-vdW gave single points on the coarse mesh, with spin only where r²SCAN has moments and with those structures stretched to each one's own lattice, and take r²SCAN's correction for the mesh.", "search": "The potential found 14 forms and tried 45 paths between them. r²SCAN then made 18 relaxations, screened the saddles that could matter by single points, and made 7 climbing-image elastic bands, from bent starts. No saddle's vibrations were calculated. The search allows one vacancy, within 5.4 Å of the guest, and at most one host atom on a wrong site, so it leaves out clusters of vacancies. This is diffusion through the perfect lattice, while in a real film grain boundaries are often much faster.", "definitions": "The migration barrier is the highest saddle of the lowest path found on which the guest can travel without end, over the defect's lowest form. The pair has to travel as a whole, so the vacancy must also get round the guest, or leave it and come back. A binding energy is positive where the two attract. The activation energies are the highest saddle over the lone guest on its site, with and without the cost of making the vacancy, and hold at low temperature while few guests are paired. But where a vacancy costs less than the binding energy, most guests on these sites are paired in equilibrium, so the one with equilibrium vacancies counts from the pair, and equals the migration barrier. Clusters aren't allowed for. A guest that prefers another sort of site has to pay that difference too. A removed host atom goes to a reservoir at either of two limits. Each is where the host meets that pure element (face-centred cubic Rh; face-centred cubic Al) or, if that comes first, where the other element's vacancies cost nothing. Each method has its own limits, which are named as in r²SCAN. These are outer bounds, which ignore antisites, the host's other compounds and any that the guest would form. A relaxation volume is by how much the defect would swell a free crystal, and directions are on the conventional cell's three axes.", "known_errors": "Against measurements, the main method's activation energies with equilibrium vacancies, taken at a pure element's chemical potential or midway between the two and not at these records' narrower limits, were 51% off on average (2.25 eV, and at worst 101% too high, for Mo in MoSi₂) for 10 cases in TiC, ZrC, NbC, NiAl, MoSi₂, TiSi₂, CoSi₂ and TiN, and 9 were too high. That misses our mark for the values. The other functionals erred alike. The cell's size and the search's limits explain a part. The rest, which wasn't tested, is probably that real samples are off stoichiometry, and diffuse by clusters of defects or along boundaries. So diffusion in a real film may be many decades faster. The barrier wasn't checked apart from the other terms. In tests, a final mesh 1.6 times as dense moved 9 barriers by 0.01 eV on average (0.4% of their size, and 0.03 eV at most), and 21 vacancies' formation energies by 0.03 eV on average (1.4% of their size, and 0.13 eV at most). Cells of twice the size moved 14 barriers by 0.09 eV on average (3.0% of their size, and 0.39 eV at most), and 12 vacancies' formation energies by 0.07 eV on average (2.3% of their size, and 0.29 eV at most). VASP in our DFT code's place moved 7 barriers by 0.01 eV on average (0.3% of their size, and 0.02 eV at most), and 4 vacancies' formation energies by 0.01 eV on average (0.3% of their size, and 0.02 eV at most). The search can miss a lower path or form. Of 53 routes that a test searched again, twice as hard and with other potentials, 4 ended with a saddle or a resting form over 0.1 eV lower, and 2 with one that much higher, by up to 23% of the barrier. Binding energies are less sure in proportion. The denser mesh moved 7 of them by 0.03 eV on average (9% of their size, and 0.06 eV at most), and the larger cells moved 10 by 0.04 eV (10%, and 0.14 eV at most).", "host": {"name": "RhAl", "structure": "CsCl type", "space_group": "Pm-3m (221)", "r²SCAN lattice constants, Å": [2.979, 2.979, 2.979], "r²SCAN bulk modulus, GPa": 213, "supercell": "108 sites, at least 12.64 Å from their images", "formation energy, eV per atom": {"r²SCAN": -1.16, "PBEsol": -1.09, "RPBE": -1.06, "optB86b-vdW": -1.07}, "r²SCAN mean Bader charges, e": {"Rh": -2.15, "Al": 2.15}, "r²SCAN chemical potentials, in eV from the pure elements'": {"Rh-rich (where Al vacancies cost nothing)": {"Rh": -0.2, "Al": -2.13}, "Al-rich (where Rh vacancies cost nothing)": {"Rh": -1.98, "Al": -0.34}}}, "values": {"migration barrier, eV": {"r²SCAN": 2.55, "PBEsol": 2.6, "RPBE": 2.26, "optB86b-vdW": 2.42}, "vacancy's formation energy, eV": {"against pure Al": {"r²SCAN": 2.13, "PBEsol": 2.22, "RPBE": 1.89, "optB86b-vdW": 2.02}, "Rh-rich (where Al vacancies cost nothing)": {"r²SCAN": 0.0, "PBEsol": 0.05, "RPBE": 0.0, "optB86b-vdW": 0.0}, "Al-rich (where Rh vacancies cost nothing)": {"r²SCAN": 1.78, "PBEsol": 1.98, "RPBE": 1.59, "optB86b-vdW": 1.73}}, "activation energy with equilibrium vacancies, eV": {"Rh-rich (where Al vacancies cost nothing)": {"r²SCAN": 2.7, "PBEsol": 2.77, "RPBE": 2.4, "optB86b-vdW": 2.55}, "Al-rich (where Rh vacancies cost nothing)": {"r²SCAN": 4.48, "PBEsol": 4.71, "RPBE": 3.98, "optB86b-vdW": 4.28}}, "binding energy of the lowest pair, eV": {"r²SCAN": -0.15, "PBEsol": -0.13, "RPBE": -0.14, "optB86b-vdW": -0.13}, "activation energy at a fixed concentration of vacancies, eV": {"r²SCAN": 2.7, "PBEsol": 2.73, "RPBE": 2.4, "optB86b-vdW": 2.55}, "r²SCAN binding energy of a pair 5.16 Å apart, eV": -0.18, "the path's highest hop that moves the guest": {"in which": "the guest moves 2.86 Å", "its top over the lowest pair, eV": {"r²SCAN": 2.55, "PBEsol": 2.6, "RPBE": 2.26, "optB86b-vdW": 2.42}}, "directions": "That barrier is for travel in all three dimensions.", "agreement": "r²SCAN, PBEsol, RPBE and optB86b-vdW put the migration barrier from 2.26 to 2.60 eV, a spread of 13% of r²SCAN's value."}, "rates": {"about": "Each is log₁₀ of a rate in s⁻¹, as ν exp(−E/kT) with that functional's energy. ν is 3.7 THz, the frequency in a sine-shaped well of the limiting hop's r²SCAN height, length and mass. That leaves out the entropy and the number of equivalent hops, which can add two or more decades, and an error of 0.1 eV is 0.75 decades at 400 °C.", "one pair's passages over the highest saddle": {"100 °C": {"r²SCAN": -21.9, "PBEsol": -22.6, "RPBE": -18.0, "optB86b-vdW": -20.1}, "400 °C": {"r²SCAN": -6.5, "PBEsol": -6.9, "RPBE": -4.4, "optB86b-vdW": -5.6}, "800 °C": {"r²SCAN": 0.6, "PBEsol": 0.3, "RPBE": 2.0, "optB86b-vdW": 1.2}}}, "the lowest form, in r²SCAN": {"form": "The guest is on a site of Al, 0.01 Å from its centre. Empty site: Al (4.2 Å from the guest).", "guest's nearest atoms' distances, Å": {"Rh": [2.66, 2.66, 2.67, 2.67, 2.67, 2.67, 2.68, 2.68], "Al": [2.93, 2.93, 2.95, 2.95, 2.95, 2.96]}, "guest's Bader charge, e": -0.11, "guest's Bader volume, Å³": 14.2, "guest's moment, μB": 0.0, "relaxation volume, Å³": -1.6, "atoms around the guest (x y z from it, Å)": "Rh 1.54 1.54 1.54; Rh 1.54 -1.54 1.54; Rh -1.55 -1.54 1.54; Rh 1.54 -1.54 -1.55; Rh 1.54 1.54 -1.55; Rh -1.55 1.54 1.54; Rh -1.55 -1.54 -1.55; Rh -1.55 1.54 -1.55; Al 0.02 -2.93 0.02; Al 0.01 2.93 0.02; Al 0.05 0.00 2.95; Al 2.95 0.00 0.05; Al -0.01 0.00 -2.95; Al -2.96 0.00 0.00"}, "the highest saddle, in r²SCAN": {"on a hop in which": "the guest moves 2.86 Å", "guest's nearest atoms' distances, Å": {"Rh": [2.45, 2.45, 2.45, 2.45]}, "guest's Bader charge, e": 0.05, "guest's Bader volume, Å³": 16.7, "guest's moment, μB": 0.0, "relaxation volume, Å³": 6.4, "atoms around the guest (x y z from it, Å)": "Rh 1.73 0.00 -1.74; Rh 1.72 0.00 1.74; Rh -1.74 0.00 -1.73; Rh -1.74 0.00 1.73; Al 2.93 1.46 0.00; Al 2.93 -1.46 0.00; Al -0.01 1.46 -2.94; Al -0.01 -1.46 -2.94; Al -0.01 1.46 2.94; Al -0.01 -1.46 2.94; Al -2.95 1.46 0.00; Al -2.95 -1.46 0.00"}, "path": {"about": "Energies here are r²SCAN's with the quicker settings, over form A, which is the lowest with the final ones. These hops can be repeated without end, and each round advances the guest by 2.11 Å along [1 0 -1] on average.", "forms": {"A": {"energy, eV": 0.0, "form": "The guest is on a site of Al, 0.01 Å from its centre. Empty site: Al (4.2 Å from the guest)."}, "B": {"energy, eV": 0.1, "form": "The guest is on a site of Al, 0.06 Å from its centre. Empty site: Al (2.9 Å from the guest)."}}, "hops": [{"from": "A", "to": "B", "in which": "an atom of Al moves 2.87 Å", "top, eV": 2.05}, {"from": "B", "to": "B", "in which": "the guest moves 2.86 Å", "top, eV": 2.55}, {"from": "B", "to": "A", "in which": "an atom of Al moves 2.87 Å", "top, eV": 2.05}]}, "run_times": ["r²SCAN relaxation of the perfect supercell, in our DFT code (108 atoms): 87 s on 16 vCPUs (AMD EPYC).", "r²SCAN single points at the full cutoff, on the fine mesh with a search for lower electronic states, and on the coarse mesh, in our DFT code, 6 runs (107 to 108 atoms): 41 to 63 s each on one H100.", "single points in PBEsol, RPBE, optB86b-vdW, in our DFT code, 4 runs (107 to 108 atoms): 9 to 17 s each on one H100.", "relaxations of a reference crystal or molecule in each functional, in our DFT code, 8 runs (1 to 2 atoms): 5 to 16 s each on 8 vCPUs (AMD EPYC, Intel Xeon).", "a search for forms and paths with the learned potential PET-OMat-S 1.0, which only proposes structures (107 atoms): 245 s on 8 vCPUs (Intel Xeon).", "a stretch of the search for the lowest path, which is many r²SCAN relaxations and elastic bands, in our DFT code (107 atoms): 176 s on one H100.", "a search for single sites' forms with the learned potential PET-OMat-S 1.0, which only proposes structures, 2 runs (107 to 108 atoms): 47 to 154 s each on 4 vCPUs (Intel Xeon).", "r²SCAN relaxations of one site, in our DFT code, 2 runs (107 to 108 atoms): 44 to 57 s each on 8 vCPUs (AMD EPYC, AMD EPYC 9755)."]}